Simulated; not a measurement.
{"formula": "Ca3Ta2O8", "space_group": "Cmce", "property": "elastic stiffness", "method": {"name": "r²SCAN, from the stresses under strains of about 1% with the atoms relaxed, at 0 K", "program": "dft", "known_error": "In our tests of r²SCAN on semiconductors and insulators without moments, the bulk modulus was typically 6% from the measured one (167 crystals), and the shear modulus 4%, mostly too high (57)."}, "notes": ["The constants are the independent ones, in Voigt's notation, with x along a and y in the plane of a and b.", "The first three moduli are a polycrystal's, as Hill's means of Reuss's and Voigt's bounds, and they give the sound speeds and the Debye temperature. The hydrostatic bulk modulus is a single crystal's, in the limit of zero pressure. The minimum conductivity is Cahill's estimate of what vibrations alone would carry in the same solid fully disordered, at high temperature, and isn't the crystal's.", "An elastically stable crystal can still have unstable vibrations.", "The values leave out spin–orbit coupling.", "The remaining notes are on the crystal's structure and ground state.", "In a wide-gap oxide of Ti, V, Nb, Ta, Mo or W, the gap in r²SCAN is typically 0 to 15% below the measured edge of absorption, by our tests."], "caution": "The crystal's structure or ground state is in some doubt; see the notes after the results.", "structure": {"cell": {"a": 6.791, "b": 12.611, "c": 9.216}, "sites": [["Ca", "4a", 0, 0, 0], ["Ca", "8e", 0.25, 0.142, 0.25], ["Ta", "8f", 0, 0.1148, 0.6179], ["O", "8f", 0, 0.0024, 0.252], ["O", "8f", 0, 0.2406, 0.7211], ["O", "16g", 0.2209, 0.114, 0.5015]], "relaxed_in": "r²SCAN", "starting_structure": "a calculated one from the Alexandria database"}, "values": {"bulk_modulus_GPa": 86.6, "shear_modulus_GPa": 40.9, "young_modulus_GPa": 106, "poisson_ratio": 0.3, "elastically_stable": true, "elastic_constants_GPa": {"C11": 148, "C12": 64.8, "C13": 48.6, "C22": 151, "C23": 56.8, "C33": 142, "C44": 26.5, "C55": 44.4, "C66": 48.8}, "density_g_per_cm3": 5.13, "hydrostatic_bulk_modulus_GPa": 86.4, "bulk_modulus_bounds_GPa": [86.4, 86.8], "shear_modulus_bounds_GPa": [39.9, 42.0], "universal_anisotropy_index": 0.27, "bulk_over_shear_modulus": 2.12, "young_moduli_along_x_y_z_GPa": [116, 112, 116], "linear_compressibilities_along_x_y_z_per_TPa": [3.85, 3.33, 4.39], "longitudinal_sound_speed_km_per_s": 5.24, "transverse_sound_speed_km_per_s": 2.82, "mean_sound_speed_km_per_s": 3.15, "debye_temperature_K": 379, "minimum_lattice_thermal_conductivity_W_per_m_K": 0.99}, "ground_state": {"method": "r²SCAN", "program": "dft", "energy_above_hull_meV_per_atom": 95, "magnetic_order": "none"}, "notes_on_the_results": {"notes": ["The remaining notes are on the crystal's structure and ground state.", "Another structure of this formula, one from the Materials Project in space group I4_1/a, lies 70 meV per atom below the crystal."]}, "run_times": {"this_property": ["r²SCAN relaxation in a fixed cell for the elastic constants, 7 runs (26 atoms, 72 k-points): from 11 s to 34 s (both of those: 5 steps) on 16 vCPUs, summing to 2.0 min."]}}